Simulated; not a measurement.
{"formula": "Mg2Au", "space_group": "Pnma", "property": "core-level shift in X-ray photoemission", "of": {"line": "Mg 2p", "reference": "magnesium, in space group 194"}, "method": {"name": "r²SCAN without spin–orbit coupling, with a core electron lifted to the Fermi level on one atom in a supercell of 48 atoms, and the valence electrons relaxed (ΔSCF). Our own script subtracts the reference crystal's result", "program": "VASP 6.6.1", "known_error": "In our tests on 43 lines of metals it missed the measured shifts by 0.3 eV on average, and Pd's and Pt's in intermetallics were about 0.6 too high."}, "notes": ["The sites of Mg are numbered as the structure lists them, and a value without a site is the mean over its atoms.", "A positive shift is a higher binding energy than the reference's. The initial-state part is from the level's depth in the ground state, and the screening part is positive where the hole is screened less well than in the reference. Satellites, vibrations and surfaces are left out.", "The level's depth is from the crystal's own cell, and the screening part from two runs of the supercell with the same settings, with the hole and without. There the hole's atom is a species of its own, and the others may have softer PAW files.", "The reference was calculated at its measured structure."], "structure": {"cell": {"a": 6.098, "b": 4.448, "c": 8.4}, "sites": [["Mg", "4c", 0.0387, 0.25, 0.2], ["Mg", "4c", 0.1712, 0.25, 0.562], ["Au", "4c", 0.227, 0.25, 0.8841]], "relaxed_in": "r²SCAN", "starting_structure": "a measured one from the Crystallography Open Database"}, "values": {"binding_energy_from_the_fermi_level_eV": 49.54, "binding_energy_shift_eV": 0.04, "initial_state_part_eV": -0.25, "screening_part_eV": 0.29, "binding_energy_from_the_fermi_level_by_site_eV": {"Mg1": 49.66, "Mg2": 49.42}, "binding_energy_shift_by_site_eV": {"Mg1": 0.16, "Mg2": -0.08}, "initial_state_part_by_site_eV": {"Mg1": -0.12, "Mg2": -0.38}, "screening_part_by_site_eV": {"Mg1": 0.28, "Mg2": 0.3}, "counted_from": "the Fermi level", "reference_counted_from": "the Fermi level"}, "ground_state": {"method": "r²SCAN", "program": "our DFT code", "energy_above_hull_meV_per_atom": 0, "magnetic_order": "none"}, "run_times": {"this_property": ["VASP, r²SCAN ground state with its core levels, 2 runs: 19 s (2 atoms, 5,733 k-points) and 2.7 min (12 atoms, 384 k-points) on 16 vCPUs (AMD EPYC).", "VASP, r²SCAN ΔSCF core-level binding energy from a ground state and a core-hole run, 3 runs: from 2.1 min (36 atoms, 48 k-points) to 4.8 min (48 atoms, 3×3×3 k-mesh) on 16 vCPUs (AMD EPYC), summing to 10 min.", "Together these used 3.6 vCPU-hours.", "Its runs, timed or not, include those on its reference."]}}